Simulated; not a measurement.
{"formula": "YZnPO", "space_group": "R-3m", "property": "point defect", "of": {"defect": "interstitial H"}, "method": {"name": "HSE06 supercell at one k-point, with the atoms held where r²SCAN left them after a search in PBEsol, and corrected for its size", "program": "VASP 6.6.1, with our DFT code for the band gap and the permittivities, and pydefect 0.10.1 for the correction", "known_error": "Hydrogen's levels were 0.09 eV from measured ones on average in eight semiconductors."}, "notes": ["Charges from +1 to −1 were calculated, in a supercell of 56 atoms whose images lie 10.3 Å apart. There, at one mean-value k-point, away from Γ, VASP relaxed eleven defect structures with PBEsol, and then, with r²SCAN, the best at each charge that the defect held. A relaxation stops, often at its first step in the second functional, once it is predicted to gain under 4 meV more in the first or 8 meV in the second, and that gain is counted. One that runs out of steps may have up to 50 meV left. The size correction (after Kumagai and Oba) uses a static permittivity of 16 to 21 by axis.", "Only its likeliest places were calculated, so a lower one may have been missed. Only the nearest neighbours are listed, so longer bonds may be left out.", "The remaining notes are on the crystal's structure and ground state.", "The gap in r²SCAN is typically 20 to 30% too narrow, by our tests."], "caution": "The crystal's structure or ground state is in some doubt; see the notes after the results.", "values": {"host_band_gap_eV": 2.04, "stable_charges": [1, -1], "transition_levels": [{"charges": "+1/-1", "above_valence_band_eV": 0.24, "below_conduction_band_eV": 1.8}]}, "structure": {"cell": {"a": 3.875, "c": 30.299}, "sites": [["Y", "6c", 0, 0, 0.1203], ["Zn", "6c", 0, 0, 0.3037], ["P", "6c", 0, 0, 0.3877], ["O", "6c", 0, 0, 0.1945]], "relaxed_in": "r²SCAN", "starting_structure": "a calculated one from the Materials Project"}, "ground_state": {"method": "r²SCAN", "program": "our DFT code", "energy_above_hull_meV_per_atom": 0, "magnetic_order": "none"}, "notes_on_the_results": {"notes": ["VASP then ran HSE06 on three of the defect's structures and on the perfect cell, with the atoms held. Those are the states that were stable in r²SCAN or might become so, and the hybrid hasn't tested any other charge. The valence-band top is the perfect cell's highest level, moved by r²SCAN's step from its k-point to the true top, and the gap of 2.0 eV is HSE06's by our DFT code.", "As the Fermi level rises through the gap, the defect's charge goes from +1 to −1. (+1/−1) lies 0.24 eV above the valence-band top and 1.80 eV below the conduction-band bottom. It takes more than one electron at once (negative U), and there the charge 0 lies 0.22 eV higher by a hydrogen-like estimate.", "Counting from the valence-band top, the study from r²SCAN's energies, in the same gap, has (+1/−1) at 0.23 eV.", "At a charge of +1, it has 1 P at 1.44 Å. At a charge of −1, it has 3 Y at 2.28 Å and 6 O at 2.42 to 2.64 Å.", "The remaining notes are on the crystal's structure and ground state.", "Learned potentials relaxed some other structures of this formula and put them higher, and DFT didn't calculate them, so one may still be lower."]}, "run_times": {"this_property": ["Our DFT code, r²SCAN single point (8 atoms, 100 k-points): 6 s on 4 vCPUs (AMD EPYC).", "Our DFT code, HSE06 single point with band energies (8 atoms, 100 k-points, bands at 2 k-points): 32 s on 16 vCPUs (AMD EPYC).", "Our DFT code, r²SCAN single point with band energies (8 atoms, 169 k-points, bands at 4 k-points): 7 s on 4 vCPUs (AMD EPYC).", "Our DFT code, r²SCAN DFPT Γ-point phonons, permittivity and Born charges with their ground state (8 atoms, 121 k-points, further k-points of its own for the field's response): 25 s on 16 vCPUs (AMD EPYC).", "pydefect, finite-size charge corrections, 13 runs: 2 to 3 s each on 4 vCPUs (AMD EPYC), summing to 31 s.", "Its runs, timed or not, include those on the perfect crystal, and the semilocal search for the defect's structures."]}}